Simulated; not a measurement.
{"formula": "V4Au2CN", "space_group": "P-3m1", "property": "Bader charges", "method": {"name": "r²SCAN, with Bader's analysis of the density", "program": "our DFT code", "known_error": "In our tests on over 100 crystals, our DFT code's and VASP's mean charges of an element differed by 0.01 e in the median, and by about 0.3 e at most, in perchlorates, where our DFT code's match a calculation with all the electrons."}, "notes": ["A Bader charge is not an oxidation state: in a salt it's usually smaller, and in an alloy it also counts how the atoms share the space.", "Our own script averages the atoms' charges, and gives any maximum of the density on a bond between two like atoms of a non-metal or metalloid to those atoms.", "Electrons between the atoms, as in an electride, count as an atom's unless the density has a maximum there.", "The values leave out spin–orbit coupling."], "caution": "The crystal's structure or ground state is in some doubt; see the notes after the results.", "values": {"mean_charges_e": {"V": 1.34, "Au": -0.88, "C": -1.83, "N": -1.77}, "mean_basin_volumes_Å3": {"V": 9.2, "Au": 20.8, "C": 10.6, "N": 9.8}}, "structure": {"cell": {"a": 2.939, "c": 13.193}, "sites": [["V", "2d", "1/3", "2/3", 0.0807], ["V", "2d", "1/3", "2/3", 0.4214], ["Au", "2d", "1/3", "2/3", 0.7491], ["C", "1a", 0, 0, 0], ["N", "1b", 0, 0, 0.5]], "relaxed_in": "r²SCAN", "starting_structure": "a calculated one from the Open Quantum Materials Database"}, "ground_state": {"method": "r²SCAN", "program": "our DFT code", "energy_above_hull_meV_per_atom": 49, "magnetic_order": "antiferromagnetic"}, "notes_on_the_results": {"notes": ["The remaining notes are on the crystal's structure and ground state.", "DFT often gives a metal weak moments that the real one lacks, so this one's may not be real."]}, "run_times": {"this_property": ["Our DFT code, r²SCAN single point with Bader charges (8 atoms, 972 k-points, spin-polarised): 2.0 min on 4 vCPUs (AMD EPYC)."]}}